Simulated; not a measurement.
{"formula": "Hf5Co6Zn", "space_group": "Immm", "property": "orbital make-up of the electronic states", "method": {"name": "r²SCAN, with Löwdin's projections of the states", "program": "our DFT code", "known_error": "In our tests on 61 crystals, our DFT code and VASP agreed within 0.05 eV on a centre and 1 point on a share nine times in ten, but another choice of orbitals often changes a share by 10 to 60% of itself, and typically moves a centre by 0.1 eV, or by 0.3 for an early metal's d and 0.7 for a metal's p."}, "notes": ["Our DFT code projects the states on free atoms' orbitals, made orthogonal by Löwdin's method, and our own script averages over energy, so counts and shares are approximate.", "A shell's centre is the mean energy of the middle 80% of its filled states, over all its element's atoms, and its marks are the means around their 10% and 90% points. Its count includes its share of the bonds, so a formally empty shell has one too.", "In our tests against measurement (in arXiv:1505.05245 and arXiv:2007.11150), r²SCAN put the d states of Zn and Cd 1.6 to 3.2 eV too high.", "Energies are from the Fermi level, and states are counted down to −12 eV, or −17 for Hf 5d and Zn 3d. A shell may have gaps between its marks, so its centre is a mean and needn't be a level. Weight in a distant band can pull a mark far out, and the centre too.", "Densities of states are of both spins, and are converged to about 5%, except beside narrow peaks and in dips. Those at the Fermi level are averaged over about 0.1 eV, so beside a steep edge they take in its tail.", "The rest of the states lies in shells that aren't named, such as most elements' outer s, or in no orbital, as between the atoms. Most metals' empty p shells aren't projected on, so their neighbours' counts and shares take in part of that weight.", "These states are calculated without spin–orbit coupling, which would split Hf 5d.", "The remaining notes are on the crystal's structure and ground state.", "r²SCAN puts the magnetic metals Cr, Fe and Co too low in energy beside many of their compounds, so one that has been made can seem unstable, most of all where that element is among its competing phases.", "r²SCAN can give a metal moments that are too large, or that the real one lacks, and can choose the wrong order."], "values": {"filled_shells": {"Hf 5d": {"electrons_per_atom": 3.2, "centre_eV": -2.61, "lower_mark_eV": -4.5, "upper_mark_eV": -0.8}, "Co 3d": {"electrons_per_atom": 7.8, "centre_eV": -2.2, "lower_mark_eV": -3.6, "upper_mark_eV": -1.0}, "Zn 3d": {"electrons_per_atom": 9.9, "centre_eV": -7.01, "lower_mark_eV": -7.1, "upper_mark_eV": -6.9}}, "states_at_the_fermi_level_per_eV_per_atom": 0.32, "mean_states_per_eV_per_atom_in_ranges_from_the_fermi_level": {"−1.5 to 0 eV": 0.93, "−0.3 to 0 eV": 0.35, "0 to 0.3 eV": 0.32, "0 to 1.5 eV": 0.67}, "shares_at_the_fermi_level_percent": {"Hf 5d": 46, "Co 3d": 24, "the rest": 30}, "states_at_the_fermi_level_per_eV_per_atom_of_its_element": {"Hf 5d": 0.35, "Co 3d": 0.15, "Zn 3d": 0.006}}, "structure": {"cell": {"a": 4.393, "b": 6.254, "c": 13.207}, "sites": [["Hf", "2a", 0, 0, 0], ["Hf", "4i", 0, 0, 0.3439], ["Hf", "4j", 0.5, 0, 0.1696], ["Co", "4h", 0, 0.2618, 0.5], ["Co", "8l", 0, 0.2454, 0.1692], ["Zn", "2d", 0.5, 0, 0.5]], "relaxed_in": "r²SCAN", "starting_structure": "a calculated one from the Alexandria database"}, "ground_state": {"method": "r²SCAN", "program": "our DFT code", "energy_above_hull_meV_per_atom": 10, "magnetic_order": "ferromagnetic"}, "notes_on_the_results": {"notes": ["Within 1.5 eV of the Fermi level the density of states, per eV and atom and averaged over about 0.1 eV, is highest (1.73) at −1.40 eV. Within 1.5 eV of the Fermi level it is lowest (0.31) at +0.30 eV."]}, "run_times": {"this_property": ["Our DFT code, r²SCAN single point with density of states (12 atoms, 9×9×9 k-mesh, 16×16×16 k-mesh for the density of states, spin-polarised): 9.9 min on 16 vCPUs (Intel Xeon)."]}}